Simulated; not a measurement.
{"material": "amorphous Si₇₀Zn₃₀ oxide", "nominal_atomic_percent": {"O": 62.96, "Si": 25.93, "Zn": 11.11}, "how_its_cells_were_made": "The learned potential PET-MAD-S 1.6 cooled 6 melts of about 100 atoms (starting temperature 3900 to 4500 K) at 85 to 99 K/ps, with its pressure corrected to DFT's, to 45% of their starting temperature, and then to 300 K in a few ps. VASP, in r²SCAN+rVV10 without spin, then relaxed each glass's atoms and volume at 0 K. Springs kept the hot anions from pairing. So fast a quench leaves more disorder than a real glass has, and the composition may really crystallise or unmix.", "cell": "Number 4 of 6. One cell's values scatter about the glass's.", "atoms_in_the_cell": {"O": 63, "Si": 26, "Zn": 11}, "structure": {"method": "A learned potential's quench, last relaxed in r²SCAN+rVV10 by our DFT code.", "cubic_cell_side_angstrom": 11.271, "positions_angstrom": {"O": [[1.23, 3.18, 2.68], [9.9, 5.93, 7.46], [5.86, 3.77, 8.06], [8.35, 9.89, 0.93], [7.98, 10.52, 9.72], [1.01, 7.7, 9.01], [9.14, 8.94, 5.5], [7.86, 7.32, 0.05], [6.38, 2.29, 10.43], [0.82, 7.97, 2.83], [10.33, 4.14, 5.64], [5.05, 0.15, 2.95], [10.84, 5.87, 10.39], [9.35, 6.35, 4.39], [7.59, 10.62, 4.09], [5.29, 6.44, 1.76], [9.98, 7.77, 1.41], [1.81, 1.61, 6.57], [6.05, 8.5, 9.59], [3.24, 10.9, 7.7], [6.05, 3.96, 1.2], [3.86, 8.51, 1.12], [3.0, 9.63, 10.03], [0.04, 10.13, 1.66], [3.45, 2.16, 3.45], [10.28, 9.48, 10.57], [4.0, 0.49, 5.38], [6.91, 7.34, 4.87], [10.98, 3.5, 8.19], [5.85, 10.89, 8.34], [5.15, 4.65, 3.6], [10.24, 1.29, 2.17], [9.63, 0.8, 11.0], [8.3, 2.77, 0.9], [10.77, 3.29, 0.62], [7.59, 4.74, 10.49], [7.82, 8.03, 2.69], [0.67, 5.79, 4.29], [8.48, 3.78, 7.57], [6.78, 4.49, 5.72], [3.58, 1.02, 9.99], [2.04, 5.65, 10.36], [10.34, 10.82, 4.04], [7.03, 6.06, 7.92], [4.73, 8.52, 3.46], [2.59, 1.72, 0.98], [1.51, 2.66, 9.95], [4.24, 4.03, 5.94], [3.37, 4.55, 8.39], [1.19, 0.1, 9.21], [0.8, 5.5, 1.71], [1.06, 7.91, 0.29], [3.73, 3.68, 10.8], [4.57, 6.25, 10.14], [7.48, 5.48, 2.85], [7.75, 9.06, 7.66], [4.19, 2.01, 7.6], [9.05, 11.16, 6.37], [10.17, 4.28, 3.02], [1.36, 0.58, 3.04], [10.47, 9.22, 7.76], [5.76, 2.27, 4.57], [2.96, 6.55, 2.91]], "Si": [[5.51, 3.84, 4.93], [5.99, 5.09, 2.31], [9.11, 10.51, 10.86], [6.8, 9.76, 8.91], [0.13, 8.53, 1.47], [7.05, 3.4, 0.03], [1.35, 6.45, 2.96], [7.92, 6.76, 3.74], [4.34, 3.62, 7.49], [0.1, 4.05, 1.98], [3.23, 0.92, 6.73], [10.43, 5.14, 4.39], [2.85, 2.29, 10.76], [2.78, 10.99, 9.25], [4.62, 1.21, 4.06], [7.08, 4.54, 7.34], [4.19, 7.46, 2.36], [3.51, 5.06, 9.95], [0.91, 6.83, 10.36], [9.98, 4.33, 7.23], [11.12, 0.05, 2.74], [8.45, 8.29, 1.19], [2.17, 1.9, 2.54], [8.97, 10.48, 4.83], [9.16, 9.65, 6.99], [9.68, 1.99, 0.82]], "Zn": [[7.38, 7.39, 6.65], [0.88, 1.86, 8.19], [6.42, 9.2, 3.94], [0.42, 9.64, 9.34], [4.25, 8.29, 10.41], [5.61, 1.27, 9.13], [9.05, 5.88, 10.88], [0.25, 4.07, 9.98], [4.24, 10.06, 2.11], [10.92, 7.36, 7.75], [6.52, 6.5, 9.88]]}}, "density": {"method": "The volume that VASP's r²SCAN+rVV10 gave after the learned potential's quench.", "known_error": "It was 4% from the measured density (root mean square) in 45 oxide glasses and dense films.", "g_per_cm3": 2.85}, "thermal_conductivity": {"method": "Calculated by the harmonic theory of Allen and Feldman, in r²SCAN+rVV10 without spin, by our plane-wave PAW DFT code. That relaxed the cell's atoms again at its volume, to 0.003 eV/Å, and found its force constants by perturbation theory, at 500 eV and Γ. They were interpolated to 4×4×4 wavevectors, with the long-ranged forces of the Born charges. A mode's diffusivity sums its couplings to the others by the heat flux, and we gave that sum's delta function a Gaussian's standard deviation of 1.4 meV, which is four spacings of the lower half of the modes. The modes have Bose–Einstein statistics, and the structure is frozen at every temperature. Anharmonicity, the long free paths of sound waves, any electrons' heat and a film's interfaces are left out.", "known_error": "It usually reads low, and it failed its check on films. For about 55 bulk oxide glasses at room temperature, it gave a median 0.8 of the measured value, and 0.65 to 1.1 for eight in ten. About a quarter of those were measured as diffusivities, which we multiplied by our own heat capacities. For 19 oxide and nitride films the median was 0.8 too, but that range was 0.5 to 1.6, and it predicted the changes between one laboratory's films no better than assuming none. In–Zn and In–Ga–Zn oxides read 0.45 to 0.75, and no oxide of Hf or Zr could be checked. Other temperatures are nearly unchecked, and the cold values can be much lower still, as Si₃N₄'s was at 100 K.", "at_300_k_w_per_m_k": 0.696, "along_x_y_and_z_at_300_k_w_per_m_k": [0.662, 0.731, 0.695], "by_temperature_w_per_m_k": {"100 K": 0.38, "150 K": 0.503, "200 K": 0.587, "250 K": 0.649, "300 K": 0.696, "400 K": 0.762, "500 K": 0.804, "600 K": 0.831}}, "dielectric_response": {"method": "Perturbation theory in r²SCAN+rVV10 by our DFT code, on a shifted 2×2×2 mesh, with the ions' part from the harmonic modes at Γ. One soft mode can dominate that part in a cell.", "known_error": "These weren't themselves checked against measurements. In 356 oxide cells both constants were a median 2% above those of a method in VASP, whose static constant erred by about 25% against measured oxides. That one was 1.6 to 1.8 times too high for five of nine films with much La or Zr, and only 0.4 to 0.6 of the four highest measured constants, those of Nb₂O₅, SrTa₂O₆, LaLuO₃ and a bismuth borate.", "electronic_dielectric_constant": 2.41, "static_dielectric_constant": 5.56, "mean_born_charges_e": {"O": -1.65, "Si": 3.16, "Zn": 1.96}}, "run_times": ["r²SCAN+rVV10 relaxation, perturbation theory with a field and Allen–Feldman sums in our DFT code (100 atoms): 501 s on 16 vCPUs (AMD EPYC)."]}